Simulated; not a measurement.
{"formula": "K2Ti(OH)6", "space_group": "R-3", "property": "electric field gradients and quadrupole couplings", "method": {"name": "r²SCAN+rVV10", "program": "dft", "known_error": "In our tests on 74 crystals, 83 quadrupole couplings of various elements lay typically 10% from the measured ones, and within 25% four times in five, though small ones can be far off."}, "notes": ["The gradients are for atoms at rest. Vzz is the tensor's principal value of largest size. A coupling is the size of eQVzz/h, for the isotope's tabulated quadrupole moment Q (Stone, IAEA, INDC(NDS)-0833, 2021).", "Our tests had no ²H. Where water or a CH₃, NH₃ or NH₄ group turns, a measured coupling is an average, and can be far smaller.", "The remaining notes are on the crystal's structure and ground state.", "In a wide-gap oxide of Ti, V, Nb, Ta, Mo or W, the gap in r²SCAN+rVV10 is typically 0 to 15% below the measured edge of absorption, by our tests."], "values": {"sites": {"K": {"Vzz_1e21_V_per_m2": 2.8, "asymmetry": 0.0, "isotope": "39K", "quadrupole_coupling_size_MHz": 4.09, "highest_NQR_line_MHz": 2.04}, "Ti": {"Vzz_1e21_V_per_m2": -0.42, "asymmetry": 0.0, "Vzz_axis": "along c", "isotope": "49Ti", "quadrupole_coupling_size_MHz": 2.52, "highest_NQR_line_MHz": 0.54}, "O": {"Vzz_1e21_V_per_m2": 12.4, "asymmetry": 0.23, "isotope": "17O", "quadrupole_coupling_size_MHz": 7.67, "highest_NQR_line_MHz": 2.28}, "H": {"Vzz_1e21_V_per_m2": 4.42, "asymmetry": 0.03, "isotope": "2H", "quadrupole_coupling_size_MHz": 0.305, "highest_NQR_line_MHz": 0.231}}}, "structure": {"cell": {"a": 6.386, "c": 14.092}, "sites": [["K", "6c", 0, 0, 0.3477], ["Ti", "3a", 0, 0, 0], ["O", "18f", -0.0217, 0.2423, 0.0801], ["H", "18f", -0.0034, 0.7679, 0.8529]], "relaxed_in": "r²SCAN+rVV10", "starting_structure": "a guess, made by putting other elements into a known structure and scaling its cell"}, "ground_state": {"method": "r²SCAN+rVV10", "program": "dft", "energy_above_hull_meV_per_atom": 61, "magnetic_order": "none"}, "run_times": {"this_property": ["r²SCAN+rVV10 single point with electric field gradients (15 atoms, 7×7×7 k-mesh): 5 s on 16 vCPUs (Intel Xeon)."]}}